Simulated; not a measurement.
{"formula": "Ta8Nb2Pd", "space_group": "C2/m", "property": "relaxed structure and formation energy", "method": {"name": "r²SCAN", "program": "dft", "known_error": "On alloys and other crystals with few anions or none in our tests, it missed measured formation enthalpies by 0.05 eV per atom and volumes by 1.5% on average. Its competing phases and elements may have used any of our builds. Put on one zero, their energies agreed within 0.13 meV per atom in nine of ten, but about one magnetic run in fifty ended in another state."}, "notes": ["A learned potential took the relaxation's first steps, and DFT finished it. No distortion of lower symmetry was looked for, except any that an order of spins or orbitals brings, so the crystal may be unstable against one.", "The values with spin–orbit coupling rest on a further run, with no atom moved. All the others leave it out.", "The hull is built from a list of measured and predicted phases of these elements, in the same method. Most of those were relaxed by a learned potential and then loosely by DFT, which in a few left the potential's cell as it was.", "In our tests the cohesive energies of 22 transition metals missed by 0.4 eV per atom on average, and a compound carries its elements' errors in proportion.", "The states at the Fermi level are averaged over about 0.1 eV.", "A label such as Ta1 counts that element's sites, in the structure's order.", "The formation energy is relative to bcc Ta, bcc Nb and fcc Pd (ferromagnetic in r²SCAN, unlike the real metal; the moments lower that metal by about 10 meV per Pd atom).", "Our list of phases has no other structure of this formula, so none was compared."], "structure": {"cell": {"a": 16.651, "b": 3.312, "c": 7.317, "beta": 105.21}, "sites": [["Ta", "4i", 0.0907, 0, 0.4557], ["Ta", "4i", 0.1827, 0, 0.9082], ["Ta", "4i", 0.3634, 0, 0.82], ["Ta", "4i", 0.4555, 0, 0.2739], ["Nb", "4i", 0.273, 0, 0.3644], ["Pd", "2a", 0, 0, 0]], "relaxed_in": "r²SCAN", "before_relaxation": {"source": "a calculated one from the Alexandria database", "space_group": "C2/m", "cell": {"a": 16.749, "b": 3.333, "c": 7.329, "beta": 105.21}, "sites": [["Ta", "4i", 0.0905, 0, 0.4544], ["Ta", "4i", 0.1826, 0, 0.9088], ["Ta", "4i", 0.3635, 0, 0.8197], ["Ta", "4i", 0.4552, 0, 0.2745], ["Nb", "4i", 0.2732, 0, 0.3646], ["Pd", "2a", 0, 0, 0]]}}, "values": {"formation_energy_eV_per_atom": -0.073, "energy_above_hull_meV_per_atom": 12, "cohesive_energy_eV_per_atom": 7.4, "band_gap_eV": 0.0, "states_at_fermi_level_per_eV_per_atom": 0.84, "unenhanced_sommerfeld_coefficient_mJ_per_K2_per_mol_of_atoms": 1.99, "density_g_per_cm3": 14.84, "volume_Å3_per_atom": 17.7, "magnetic_order": "none", "formation_energy_with_spin_orbit_eV_per_atom": -0.074, "band_gap_with_spin_orbit_eV": 0.0, "states_at_fermi_level_with_spin_orbit_per_eV_per_atom": 0.86, "dimensions_of_bonding": 3, "is_polar": false, "nearest_neighbours_Å": {"Ta–Ta": 2.83, "Ta–Nb": 2.84, "Ta–Pd": 2.84}, "neighbours": {"Ta1": "10 Ta (6 at 2.83 to 2.86 and 4 at 3.25 to 3.31 Å), 3 Nb (2 at 2.84 and 1 at 3.27 Å) and 1 Pd at 3.28 Å", "Ta2": "10 Ta (6 at 2.83 to 2.86 and 4 at 3.24 to 3.31 Å), 3 Nb (2 at 2.84 and 1 at 3.28 Å) and 1 Pd at 3.28 Å", "Ta3": "2 Pd at 2.84 Å, 9 Ta (4 at 2.84 to 2.86 and 5 at 3.24 to 3.31 Å) and 3 Nb (2 at 2.85 and 1 at 3.28 Å)", "Ta4": "11 Ta (6 at 2.83 to 2.86 and 5 at 3.25 to 3.31 Å), 2 Pd at 2.84 Å and 1 Nb at 3.28 Å", "Nb": "10 Ta (6 at 2.84 to 2.85 and 4 at 3.27 to 3.28 Å) and 4 Nb (2 at 2.84 and 2 at 3.31 Å)", "Pd": "12 Ta (8 at 2.84 and 4 at 3.28 Å) and 2 Pd at 3.31 Å"}, "lowest_mixture_of_other_formulas": [{"formula": "Ta8Pd", "space_group": "I4/mmm", "share_of_atoms": 0.409, "formation_energy_eV_per_atom": -0.096, "structure_is_by_analogy": true}, {"formula": "Ta4Nb4Pd", "space_group": "I4/mmm", "share_of_atoms": 0.409, "formation_energy_eV_per_atom": -0.109, "structure_is_by_analogy": true}, {"formula": "Ta", "space_group": "P-42_1m", "share_of_atoms": 0.182, "formation_energy_eV_per_atom": -0.01, "lies_below_the_elements_reference": true, "structure_is_from": "the Materials Project"}], "energy_above_that_mixture_meV_per_atom": 12}, "notes_on_the_results": {"notes": ["The relaxed crystal is itself among the listed phases, one from Alexandria.", "No lower state came from starting with parallel or opposed spins."]}, "run_times": {"relaxation_and_ground_state": ["The learned potential PET-MAD, first guess at the structure, which DFT may not use (11 atoms): 8 s on 4 vCPUs (AMD EPYC).", "r²SCAN single point, 2 runs (11 atoms): 13 s (192 k-points, light settings) and 25 s (60 k-points, spin-polarised) on 4 vCPUs (Intel Xeon).", "r²SCAN single point, 20 runs (11 atoms): from 9 s to 45 s (both of those: 192 k-points, spin-polarised, light settings) on 16 vCPUs (Intel Xeon), summing to 5.8 min.", "r²SCAN relaxation, 2 runs (11 atoms): 22 s (450 k-points, 4 steps) and 33 s (225 k-points, 6 steps) on 16 vCPUs (Intel Xeon).", "r²SCAN single point with band energies (11 atoms, 240 k-points, bands at 386 k-points): 27 s on 16 vCPUs (Intel Xeon).", "r²SCAN single point with density of states (11 atoms, 96 k-points, 768-point k-mesh for the density of states): 19 s on 16 vCPUs (Intel Xeon).", "r²SCAN+SOC single point with density of states (11 atoms, 96 k-points, 768-point k-mesh for the density of states): 59 s on 16 vCPUs (Intel Xeon).", "Together these used 2.3 vCPU-hours."]}}